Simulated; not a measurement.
{"formula": "C15H14Cl2N2O2", "space_group": "P-1", "property": "Bader charges", "method": {"name": "r²SCAN+rVV10, with Bader's analysis of the density", "program": "our DFT code", "known_error": "In our tests on over 100 crystals, our DFT code's and VASP's mean charges of an element differed by 0.01 e in the median, and by about 0.3 e at most, in perchlorates, where our DFT code's match a calculation with all the electrons."}, "notes": ["Sites are numbered by element in the order of the structure's list, and are given only where an element's atoms differ by 0.05 e or more.", "A Bader charge is not an oxidation state: in a salt it's usually smaller, and in an alloy it also counts how the atoms share the space.", "Our own script averages the atoms' charges, and gives any maximum of the density on a bond between two like atoms of a non-metal or metalloid to those atoms.", "The remaining notes are on the crystal's structure and ground state.", "In a crystal of molecules, the gap in r²SCAN+rVV10 was typically 35 to 45% narrower than by G₀W₀ in our tests."], "values": {"mean_charges_e": {"C": 0.28, "H": 0.09, "O": -1.21, "N": -1.33, "Cl": -0.24}, "charges_of_unlike_sites_e": {"C1": 0.46, "C2": -0.03, "C3": 1.56, "C4": 0.57, "C5": 0.97, "C6": -0.03, "C7": 0.0, "C8": 0.57, "C9": 0.0, "C10": 0.0, "C11": 0.03, "C12": 0.08, "C13": -0.02, "C14": 0.04, "C15": 0.05, "H1": 0.02, "H2": 0.06, "H3": 0.48, "H4": 0.07, "H5": 0.1, "H6": 0.11, "H7": 0.03, "H8": 0.04, "H9": 0.1, "H10": 0.08, "H11": 0.05, "H12": 0.12, "H13": 0.04, "H14": 0.01, "O1": -1.18, "O2": -1.24}, "mean_basin_volumes_Å3": {"C": 9.1, "H": 6.4, "O": 15.4, "N": 15.1, "Cl": 30.3}}, "structure": {"cell": {"a": 7.061, "b": 8.684, "c": 12.584, "alpha": 90.26, "beta": 87.96, "gamma": 68.71}, "sites": [["C", "2i", 0.0237, 0.3073, 0.4338], ["C", "2i", 0.0455, 0.1576, 0.8893], ["C", "2i", 0.0743, 0.5931, 0.6616], ["C", "2i", 0.0656, 0.7101, 0.0303], ["C", "2i", 0.1146, 0.63, 0.8547], ["C", "2i", 0.203, 0.5573, 0.0595], ["C", "2i", 0.2279, 0.0568, 0.5804], ["C", "2i", 0.2276, 0.0273, 0.4716], ["C", "2i", 0.2561, 0.4743, 0.8762], ["C", "2i", 0.3014, 0.4366, 0.9819], ["C", "2i", 0.332, 0.9284, 0.6467], ["C", "2i", 0.3347, 0.8683, 0.43], ["C", "2i", 0.4461, 0.2703, 0.0128], ["C", "2i", 0.4374, 0.7723, 0.6033], ["C", "2i", 0.4414, 0.7403, 0.4948], ["H", "2i", -0.0249, 0.795, 0.1912], ["H", "2i", 0.0067, 0.9465, 0.1049], ["H", "2i", 0.0399, 0.1967, 0.2501], ["H", "2i", 0.0966, 0.6855, 0.5067], ["H", "2i", 0.1248, 0.3619, 0.4689], ["H", "2i", 0.1519, 0.1803, 0.6136], ["H", "2i", 0.2078, 0.1091, 0.905], ["H", "2i", 0.2313, 0.5319, 0.1428], ["H", "2i", 0.3246, 0.3861, 0.8123], ["H", "2i", 0.3328, 0.9508, 0.7313], ["H", "2i", 0.3613, 0.2016, 0.052], ["H", "2i", 0.472, 0.3799, 0.54], ["H", "2i", 0.4459, 0.7175, 0.9309], ["H", "2i", 0.469, 0.8018, 0.0562], ["O", "2i", 0.132, 0.1417, 0.4], ["O", "2i", 0.1667, 0.4438, 0.6509], ["N", "2i", 0.0232, 0.7465, 0.9285], ["N", "2i", 0.0511, 0.6825, 0.7525], ["Cl", "2i", 0.3333, 0.8344, 0.2947], ["Cl", "2i", 0.4308, 0.3889, 0.3148]], "relaxed_in": "r²SCAN+rVV10", "starting_structure": "a measured one from the Crystallography Open Database"}, "ground_state": {"method": "r²SCAN+rVV10", "program": "our DFT code", "energy_above_hull_meV_per_atom": 270, "magnetic_order": "none"}, "notes_on_the_results": {"notes": ["The basins leave out 3% of the cell, where the density is under 0.001 electrons per bohr³.", "The remaining notes are on the crystal's structure and ground state.", "Its volume ends 6% smaller than in the measured structure from which it began. The calculation leaves out thermal and zero-point expansion."]}, "run_times": {"this_property": ["Our DFT code, r²SCAN+rVV10 single point with Bader charges (70 atoms, 72 k-points): 45 s on 16 vCPUs (AMD EPYC)."]}}